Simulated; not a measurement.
{"formula": "Ba4ZrN4", "space_group": "P-1", "property": "relaxed structure and formation energy", "method": {"name": "r²SCAN", "program": "dft", "known_error": "On compounds other than oxides and halides in our tests, it missed measured formation enthalpies by 0.06 eV per atom and volumes by 1.6% on average. Its competing phases and elements may have used any of our builds. Put on one zero, their energies agreed within 0.13 meV per atom in nine of ten, but about one magnetic run in fifty ended in another state."}, "notes": ["A learned potential took the relaxation's first steps, and DFT finished it. No distortion of lower symmetry was looked for, except any that an order of spins or orbitals brings, so the crystal may be unstable against one.", "The hull is built from a list of measured and predicted phases of these elements, in the same method. Most of those were relaxed by a learned potential and then loosely by DFT, which in a few left the potential's cell as it was.", "In our tests the cohesive energies of 22 transition metals missed by 0.4 eV per atom on average, and a compound carries its elements' errors in proportion.", "A label such as Ba1 counts that element's sites, in the structure's order.", "The formation energy is relative to bcc Ba, ω-Zr (lower in r²SCAN than its usual form) and N₂ molecules.", "Our list of phases has no other structure of this formula, so none was compared.", "The gap in r²SCAN is typically 20 to 30% too narrow, by our tests."], "values": {"formation_energy_eV_per_atom": -1.012, "energy_above_hull_meV_per_atom": 20, "cohesive_energy_eV_per_atom": 4.68, "band_gap_eV": 1.3, "gap_is_direct": true, "least_direct_gap_eV": 1.3, "density_g_per_cm3": 5.69, "volume_Å3_per_atom": 22.57, "magnetic_order": "none", "dimensions_of_bonding": 3, "is_polar": false, "nearest_neighbours_Å": {"Zr–N": 2.08, "Ba–N": 2.64}, "neighbours": {"Ba1": "6 N at 2.81 to 3.55 Å and 2 Zr at 3.57 and 3.64 Å [1 more N at 4.19 Å]", "Ba2": "5 N at 2.67 to 3.15 Å [distorted BaN₅ trigonal bipyramid]", "Ba3": "4 N at 2.64 to 2.81 Å [BaN₄, with angles of 86 to 134°]", "Ba4": "5 N at 2.72 to 2.98 Å [distorted BaN₅ square pyramid]", "Zr": "4 N at 2.08 to 2.12 Å [ZrN₄ tetrahedron, angles 103 to 120°]", "N1, N3 and N4": "1 Zr at 2.08 to 2.11 Å and 5 Ba at 2.64 to 3.18 Å", "N2": "1 Zr at 2.12 Å and 5 Ba (4 at 2.67 to 3.04 and 1 at 3.55 Å)"}, "shortest_distances_of_other_pairs_Å": {"Ba–Ba": 3.41, "Ba–Zr": 3.55}, "lowest_mixture_of_other_formulas": [{"formula": "Ba12N7", "space_group": "P2/m", "share_of_atoms": 0.497, "formation_energy_eV_per_atom": -0.624, "structure_is_from": "our own calculations"}, {"formula": "BaZrN2", "space_group": "P4/nmm", "share_of_atoms": 0.444, "formation_energy_eV_per_atom": -1.534, "structure_is_from": "the Materials Project"}, {"formula": "BaN2", "space_group": "C2/c", "share_of_atoms": 0.059, "formation_energy_eV_per_atom": -0.68, "structure_is_from": "the Materials Project"}], "energy_above_that_mixture_meV_per_atom": 20}, "structure": {"cell": {"a": 6.857, "b": 6.87, "c": 9.99, "alpha": 71.71, "beta": 78.7, "gamma": 65.79}, "sites": [["Ba", "2i", 0.2152, 0.4766, 0.118], ["Ba", "2i", 0.2367, 0.9204, 0.3378], ["Ba", "2i", 0.2453, 0.2618, 0.5351], ["Ba", "2i", 0.2824, 0.008, 0.9368], ["Zr", "2i", 0.2801, 0.6578, 0.7419], ["N", "2i", 0.0366, 0.8265, 0.8725], ["N", "2i", 0.1114, 0.6786, 0.5785], ["N", "2i", 0.4486, 0.3462, 0.8746], ["N", "2i", 0.487, 0.832, 0.6858]], "relaxed_in": "r²SCAN", "before_relaxation": {"source": "a calculated one from the Materials Project", "space_group": "P-1", "cell": {"a": 6.943, "b": 6.963, "c": 10.083, "alpha": 71.72, "beta": 79.12, "gamma": 65.87}, "sites": [["Ba", "2i", 0.2196, 0.4716, 0.1163], ["Ba", "2i", 0.2309, 0.9222, 0.3377], ["Ba", "2i", 0.2507, 0.2654, 0.5319], ["Ba", "2i", 0.2795, 0.0093, 0.9353], ["Zr", "2i", 0.28, 0.656, 0.7423], ["N", "2i", 0.0397, 0.8166, 0.876], ["N", "2i", 0.1075, 0.6802, 0.5789], ["N", "2i", 0.4549, 0.3432, 0.8722], ["N", "2i", 0.4801, 0.8358, 0.6874]]}}, "notes_on_the_results": {"notes": ["Through its 4 to 6 N, each Ba shares a face with 0 to 1 Ba, edges with 4 to 7 Ba and 0 to 3 Zr, and corners with 6 to 9 Ba (Ba–N–Ba 77 to 165°) and 0 to 4 Zr. Through its 4 N, Zr shares edges with 5 Ba, and corners with 10 Ba.", "No moments survive from a start with parallel spins.", "The band gap is direct, at the zone-boundary point k = (0.5, 0.5, 0). Here k is in the reciprocal axes of the conventional cell."]}, "run_times": {"relaxation_and_ground_state": ["The learned potential PET-MAD, first guess at the structure, which DFT may not use (18 atoms): 13 s on 4 vCPUs (AMD EPYC).", "r²SCAN single point, 2 runs (18 atoms): 9 s (24 k-points, spin-polarised) and 25 s (120 k-points) on 16 vCPUs.", "r²SCAN relaxation (18 atoms, 24 k-points, 6 steps): 12 s on 16 vCPUs (AMD EPYC).", "r²SCAN single point with band energies, 2 runs (18 atoms, 24 k-points): 9 s (bands at 24 k-points) and 18 s (bands at 113 k-points) on 16 vCPUs (AMD EPYC).", "Together these used 20 vCPU-minutes."]}}